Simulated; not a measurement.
{"series": "Responses to fields and strains: Fluorite oxides with 4 Ti on cation sites, in a cell of 32 formula units, as a (111) film at -2% strain", "what_changes": "the host", "about": "These values are gathered from the members' own records, and the series may have further members that aren't given here. A pair of members is compared in the methods that have both. The methods disagree on it if two put it in opposite orders, each by more than any stated margin, and it's otherwise too close to tell if one is within that margin. Signs are counted likewise. A percentage is null where the mean size is within the margin. Agreement between methods doesn't show that they're right.", "quantities": [{"quantity": "the polar phase's static permittivity normal to the film", "methods_and_checks": ["DFT, for one domain at 0 K, from structures that the learned potential PET-MAD proposed. Each functional has its own relaxations. Against measurements, the static permittivity of stress-free cells in r²SCAN+rVV10 had errors of −31 to +145% (8 values) in HfO2 and its alloys and −11 to +27% (6 values) in ZrO2 and its alloys."], "members": [{"member": "Hf0.5Zr0.5O2", "r²SCAN+rVV10": 26.6, "r²SCAN": 27.8, "PBEsol": 28.1, "LDA": 26.0}, {"member": "HfO2", "r²SCAN+rVV10": 24.8, "r²SCAN": 25.9, "PBEsol": 26.4, "LDA": 24.5}, {"member": "ZrO2", "r²SCAN+rVV10": 28.8, "r²SCAN": 30.1, "PBEsol": 30.2, "LDA": 27.8}], "agreement": {"margin": 0.3, "all methods": {"on_each_member's_sign": {"agree": 3, "disagree": 0}, "on_each_pair's_order": {"agree": 3, "disagree": 0}}, "r²SCAN against r²SCAN+rVV10": {"on_each_member's_sign": {"agree": 3, "disagree": 0}, "on_each_pair's_order": {"agree": 3, "disagree": 0}, "mean_difference": 1.2, "mean_absolute_difference_as_percent_of_the_mean_size": 4.5, "mean_absolute_difference_in_changes_between_members_as_percent_of_their_mean_size": 5.0}, "PBEsol against r²SCAN+rVV10": {"on_each_member's_sign": {"agree": 3, "disagree": 0}, "on_each_pair's_order": {"agree": 3, "disagree": 0}, "mean_difference": 1.5, "mean_absolute_difference_as_percent_of_the_mean_size": 5.6, "mean_absolute_difference_in_changes_between_members_as_percent_of_their_mean_size": 5.0}, "LDA against r²SCAN+rVV10": {"on_each_member's_sign": {"agree": 3, "disagree": 0}, "on_each_pair's_order": {"agree": 3, "disagree": 0}, "mean_difference": -0.633, "mean_absolute_difference_as_percent_of_the_mean_size": 2.4, "mean_absolute_difference_in_changes_between_members_as_percent_of_their_mean_size": 17.5}}}, {"quantity": "the polar phase's e33, in C/m²", "methods_and_checks": ["DFT, for one domain at 0 K, from structures that the learned potential PET-MAD proposed. Each functional has its own relaxations. Signs are for an axis along the polarisation, as counted from the fluorite structure. This quantity wasn't checked against measurements in HfO2 or ZrO2."], "members": [{"member": "Hf0.5Zr0.5O2", "r²SCAN+rVV10": -2.06, "r²SCAN": -2.03, "PBEsol": -1.92, "LDA": -2.12}, {"member": "HfO2", "r²SCAN+rVV10": -1.77, "r²SCAN": -1.67, "PBEsol": -1.67, "LDA": -1.85}, {"member": "ZrO2", "r²SCAN+rVV10": -2.43, "r²SCAN": -2.49, "PBEsol": -2.22, "LDA": -2.47}], "agreement": {"margin": 0.015, "all methods": {"on_each_member's_sign": {"agree": 3, "disagree": 0}, "on_each_pair's_order": {"agree": 3, "disagree": 0}}, "r²SCAN against r²SCAN+rVV10": {"on_each_member's_sign": {"agree": 3, "disagree": 0}, "on_each_pair's_order": {"agree": 3, "disagree": 0}, "mean_difference": 0.0233, "mean_absolute_difference_as_percent_of_the_mean_size": 3.0, "mean_absolute_difference_in_changes_between_members_as_percent_of_their_mean_size": 24.2}, "PBEsol against r²SCAN+rVV10": {"on_each_member's_sign": {"agree": 3, "disagree": 0}, "on_each_pair's_order": {"agree": 3, "disagree": 0}, "mean_difference": 0.15, "mean_absolute_difference_as_percent_of_the_mean_size": 7.2, "mean_absolute_difference_in_changes_between_members_as_percent_of_their_mean_size": 16.7}, "LDA against r²SCAN+rVV10": {"on_each_member's_sign": {"agree": 3, "disagree": 0}, "on_each_pair's_order": {"agree": 3, "disagree": 0}, "mean_difference": -0.06, "mean_absolute_difference_as_percent_of_the_mean_size": 2.9, "mean_absolute_difference_in_changes_between_members_as_percent_of_their_mean_size": 6.1}}}, {"quantity": "the polar phase's d33 with its plane clamped, in pm/V", "methods_and_checks": ["DFT, for one domain at 0 K, from structures that the learned potential PET-MAD proposed. Each functional has its own relaxations. Signs are for an axis along the polarisation, as counted from the fluorite structure. This quantity wasn't checked against measurements in HfO2 or ZrO2."], "members": [{"member": "Hf0.5Zr0.5O2", "r²SCAN+rVV10": -3.41, "r²SCAN": -4.58, "PBEsol": -3.18, "LDA": -2.51}, {"member": "HfO2", "r²SCAN+rVV10": -2.44, "r²SCAN": -3.14, "PBEsol": -2.37, "LDA": -1.87}, {"member": "ZrO2", "r²SCAN+rVV10": -3.93, "r²SCAN": -5.62, "PBEsol": -3.55, "LDA": -2.83}], "agreement": {"margin": 0.05, "all methods": {"on_each_member's_sign": {"agree": 3, "disagree": 0}, "on_each_pair's_order": {"agree": 3, "disagree": 0}}, "r²SCAN against r²SCAN+rVV10": {"on_each_member's_sign": {"agree": 3, "disagree": 0}, "on_each_pair's_order": {"agree": 3, "disagree": 0}, "mean_difference": -1.19, "mean_absolute_difference_as_percent_of_the_mean_size": 36.4, "mean_absolute_difference_in_changes_between_members_as_percent_of_their_mean_size": 66.4}, "PBEsol against r²SCAN+rVV10": {"on_each_member's_sign": {"agree": 3, "disagree": 0}, "on_each_pair's_order": {"agree": 3, "disagree": 0}, "mean_difference": 0.227, "mean_absolute_difference_as_percent_of_the_mean_size": 7.0, "mean_absolute_difference_in_changes_between_members_as_percent_of_their_mean_size": 20.8}, "LDA against r²SCAN+rVV10": {"on_each_member's_sign": {"agree": 3, "disagree": 0}, "on_each_pair's_order": {"agree": 3, "disagree": 0}, "mean_difference": 0.857, "mean_absolute_difference_as_percent_of_the_mean_size": 26.3, "mean_absolute_difference_in_changes_between_members_as_percent_of_their_mean_size": 35.6}}}, {"quantity": "the tetragonal phase's static permittivity normal to the film, with its fourfold axis at about 55° to the film's normal", "methods_and_checks": ["DFT, for one domain at 0 K, from structures that the learned potential PET-MAD proposed. Each functional has its own relaxations. Against measurements, the static permittivity of stress-free cells in r²SCAN+rVV10 had errors of −31 to +145% (8 values) in HfO2 and its alloys and −11 to +27% (6 values) in ZrO2 and its alloys."], "members": [{"member": "Hf0.5Zr0.5O2", "note": "In every method the tetragonal cell has distorted with the cell's own period, and only 46 to 50% of the Hf and Zr that could have eight bonds keep them. That can halve its permittivity. The tetragonal phase's ions don't respond linearly to fields of ±1 MV/cm in r²SCAN+rVV10, so its linear values may hold only for much smaller ones.", "r²SCAN+rVV10": 52.9, "r²SCAN": 43.9, "PBEsol": 46.5, "LDA": 31.7}, {"member": "HfO2", "note": "In every method the tetragonal cell has distorted with the cell's own period, and only 36 to 54% of the Hf and Zr that could have eight bonds keep them. That can halve its permittivity. The tetragonal phase's ions don't respond linearly to fields of ±1 MV/cm in r²SCAN+rVV10, so its linear values may hold only for much smaller ones. The tetragonal phase's atoms moved further after its cell was relaxed, which leaves a stress of 0.4 GPa in r²SCAN+rVV10.", "r²SCAN+rVV10": 27.8, "r²SCAN": 38.0, "PBEsol": 108.3, "LDA": 28.4}, {"member": "ZrO2", "note": "In every method the tetragonal cell has distorted with the cell's own period, and only 61 to 75% of the Hf and Zr that could have eight bonds keep them. That can halve its permittivity.", "r²SCAN+rVV10": 49.7, "r²SCAN": 57.6, "PBEsol": 52.7, "LDA": 41.5}], "agreement": {"margin": 0.4, "all methods": {"on_each_member's_sign": {"agree": 3, "disagree": 0}, "on_each_pair's_order": {"agree": 0, "disagree": 3}}, "r²SCAN against r²SCAN+rVV10": {"on_each_member's_sign": {"agree": 3, "disagree": 0}, "on_each_pair's_order": {"agree": 2, "disagree": 1}, "mean_difference": 3.03, "mean_absolute_difference_as_percent_of_the_mean_size": 20.8, "mean_absolute_difference_in_changes_between_members_as_percent_of_their_mean_size": 76.5}, "PBEsol against r²SCAN+rVV10": {"on_each_member's_sign": {"agree": 3, "disagree": 0}, "on_each_pair's_order": {"agree": 0, "disagree": 3}, "mean_difference": 25.7, "mean_absolute_difference_as_percent_of_the_mean_size": 68.9, "mean_absolute_difference_in_changes_between_members_as_percent_of_their_mean_size": 346.2}, "LDA against r²SCAN+rVV10": {"on_each_member's_sign": {"agree": 3, "disagree": 0}, "on_each_pair's_order": {"agree": 2, "disagree": 1}, "mean_difference": -9.6, "mean_absolute_difference_as_percent_of_the_mean_size": 23.0, "mean_absolute_difference_in_changes_between_members_as_percent_of_their_mean_size": 86.9}}}, {"quantity": "the monoclinic phase's static permittivity normal to the film, with its long axis (when stress-free) at about 55° to the film's normal, its twofold axis at about 55° to the film's normal and the normal within its acute angle", "methods_and_checks": ["DFT, for one domain at 0 K, from structures that the learned potential PET-MAD proposed. Each functional has its own relaxations. Against measurements, the static permittivity of stress-free cells in r²SCAN+rVV10 had errors of −31 to +145% (8 values) in HfO2 and its alloys and −11 to +27% (6 values) in ZrO2 and its alloys."], "members": [{"member": "Hf0.5Zr0.5O2", "note": "In every method the monoclinic cell lies 30 to 35% of the way from the pure phase to the tetragonal phase, so its permittivity can be far from an undistorted one's.", "r²SCAN+rVV10": 24.8, "r²SCAN": 24.7, "PBEsol": 39.9, "LDA": 24.7}, {"member": "HfO2", "note": "In every method the monoclinic cell lies 26 to 30% of the way from the pure phase to the tetragonal phase, so its permittivity can be far from an undistorted one's.", "r²SCAN+rVV10": 27.8, "r²SCAN": 25.9, "PBEsol": 24.1, "LDA": 22.8}, {"member": "ZrO2", "note": "In every method the monoclinic cell lies 34 to 40% of the way from the pure phase to the tetragonal phase, so its permittivity can be far from an undistorted one's.", "r²SCAN+rVV10": 25.6, "r²SCAN": 25.7, "PBEsol": 35.1}], "agreement": {"margin": 0.3, "all methods": {"on_each_member's_sign": {"agree": 3, "disagree": 0}, "on_each_pair's_order": {"agree": 0, "disagree": 3}}, "r²SCAN against r²SCAN+rVV10": {"on_each_member's_sign": {"agree": 3, "disagree": 0}, "on_each_pair's_order": {"agree": 2, "disagree": 0, "too_close_to_tell": 1}, "mean_difference": -0.633, "mean_absolute_difference_as_percent_of_the_mean_size": 2.7, "mean_absolute_difference_in_changes_between_members_as_percent_of_their_mean_size": 66.7}, "PBEsol against r²SCAN+rVV10": {"on_each_member's_sign": {"agree": 3, "disagree": 0}, "on_each_pair's_order": {"agree": 0, "disagree": 3}, "mean_difference": 6.97, "mean_absolute_difference_as_percent_of_the_mean_size": 36.2, "mean_absolute_difference_in_changes_between_members_as_percent_of_their_mean_size": 626.7}, "LDA against r²SCAN+rVV10": {"on_each_member's_sign": {"agree": 2, "disagree": 0}, "on_each_pair's_order": {"agree": 0, "disagree": 1}, "mean_difference": -2.55, "mean_absolute_difference_as_percent_of_the_mean_size": 9.7, "mean_absolute_difference_in_changes_between_members_as_percent_of_their_mean_size": 163.3}}}]}